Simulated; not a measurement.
{"what": "the N 1s, C 1s and O 1s XPS lines at a defect", "defect": "interstitial H", "place": "0.2 Å into the amorphous SiO₂ from interface 2, the C face, (000-1), of 4H-SiC under nitrided SiO₂", "stack": "nitrided SiO₂ on the polar faces of 4H-SiC", "series": ["XPS lines: interstitial H in a stack of nitrided SiO₂ on the polar faces of 4H-SiC, by its depth at interface 2, the C face, (000-1), of 4H-SiC under nitrided SiO₂"], "model": "The clean cell has 283 atoms and is 11.1 × 11.1 Å in the plane. It repeats 15 Å of 4H-SiC and 12 Å of amorphous SiO₂, with no vacuum. In the plane the 4H-SiC has r²SCAN's lattice constant (a = 3.078 Å). The film is one small, fully bonded network of about 2.3 g/cm³, which stands in for the glass. It has five N atoms near interface 1, but its band edges and permittivity are taken as the pure oxide's. Interface 1 has six Si–O and five Si–N bonds to the film, with one C adatom on three Si. Interface 2 has three C–Si and three C–O bonds to the film, with eight threefold N atoms in place of C. The cell is one of 48 networks that were annealed by switching bonds under a model of springs, with three H atoms on chosen sorts of site. The learned potential PET-MAD relaxed the lowest, and r²SCAN chose among eight for a low energy, a clean gap, a small field in the channel and a usual density. The cell was aged until 47 anneals and pushes with PET-MAD proposed nothing that r²SCAN put 0.01 eV lower. r²SCAN then relaxed its atoms and its period. A real interface has many local structures, and this is only one.", "method": "XPS binding energies by ΔSCF in VASP 6.6.1, with plane waves to 420 eV and PAW potentials, in the screened hybrid HSE06, the meta-GGA r²SCAN and the GGA PBEsol, each self-consistent. A binding energy is the total energy with one core electron taken from one atom, less the ground state's, with the atoms held. The valence electrons relax about the hole. The hole is spherical and has no spin, and the other core electrons are frozen, so there are no multiplets, spin–orbit splittings, satellites or widths. The structures were relaxed beforehand in our DFT code's HSE06. The runs have the one k-point (¼, ¼, ¼). The electron leaves the cell, and the hole's periodic images are removed by this study's own solution of Komsa and Pasquarello's model, with the layers' calculated optical permittivities. That leaves a lone hole at its nearest interface, with the thick layer on each side going on for ever, and with any layer of under 8.5 Å between them as it is. No layer has free carriers. The defect has the lowest form that a search found near its site, from starts that were built by rule or proposed by learned potentials. It's named as it was built, and its bonds show what it became. Only a few of the added and near atoms have a hole. Most near ones were picked for a bond to an added atom or for the largest change of their potential in our DFT code, so they aren't typical. Each charge has the spin that a search for lower electronic states found in our DFT code, and keeps it with the hole. Of the charges that stayed at the defect, those given are up to three that HSE06 has lowest as the Fermi level crosses the gap of 4H-SiC, with the one at its top, and the neutral one of a bare O vacancy. None under −4 was tried, and those over +4 only for some impurities and added protons. The defect's own images are removed by that model too, with static permittivities, and its cell is lined up with the clean stack at the far atoms. The PAW files are C, H, N, O and Si_GW. VASP's warning from BRMIX comes once, as a charged cell's run starts from neutral atoms' densities, and is harmless there. Where mixing didn't settle, a run went on by direct minimisation, and any error from FEXCP is that first try's.", "known_errors": "Against measurements, this study's HSE06 values (r²SCAN's at metals) were off on average by 0.32 eV (28.4%) in 55 shifts of atoms at interfaces or defects (with the right sign in 50 of the 51 of 0.3 eV or more), 0.33 eV (12.1%) in 16 shifts between layers (with the right sign in 16 of the 16 of 0.3 eV or more) and 0.42 eV (42% of a typical shift of 1 eV) in 38 lines counted from another element's or from a metal's Fermi level. Our marks are 25% with nine right signs in ten for each of the first two groups, and 0.5 eV for the third. By those, the first misses. Without GeO₂'s values, whose miss led us to change Ge's PAW file, the first group was 0.29 eV (26.6%) off, and the first misses. 49 more measured values have no calculated one. A measured peak's assignment to a bonding is itself often inferred, and some were measured on another shell, as Ga's and Ge's 3d. Of the shifts in the first two groups, O's 12 were 0.50 eV (32.1%) off. As a test of the frozen core, HSE06's shifts between gas molecules were set against all-electron ΔSCF in PySCF: N 1s was, on average over 5 shifts, 0.07 eV (2%) off; C 1s was, on average over 6 shifts, 0.09 eV (2%) off, mostly too large; O 1s was, on average over 15 shifts, 0.02 eV (1%) off. In r²SCAN, a cell of twice the area moved six shifts in three clean stacks by up to 0.04 eV (4% of a shift of 1 eV), and a 4 × 4 mesh of k-points by up to 0.01. A shift between two layers includes this model's interface dipole. Its error can only be judged from the band offsets, which have the functional's own error too. Over this study's defects the size checks average 0.02, 0.03 and 0.07 eV at charges 0, ±1 and ±2 (about 9, 3 and 6% of the initial-state changes), though far-reaching forms have none. At ±3 and ±4, where few have one, the correction for the defect's images averages 0.4 eV (25%). No higher charge has one, so those are the least sure. ", "notes": ["With the defect in charge −1, O233 lies 1.5 Å from its own site in the clean stack."], "conventions": "A shift is positive where the binding energy is higher, and counts from a layer's mean line in the clean stack: C 1s from that of the 4H-SiC and O 1s from that of the amorphous SiO₂. A mean line is that of the layer's regular inner atoms, with their mean initial state and the mean screening of up to three of them. A shift's initial-state part is that of the core's Kohn–Sham level in the ground state, and its final-state part is the rest, which comes from how the hole is screened. Each binding energy is calculated as a difference from the same line in a gas, and put on an absolute scale by the measured N 1s at 405.56 eV in NH₃ (as given in Huang, J. Chem. Theory Comput., 20, 7990, 2024), C 1s at 290.91 eV in CH₄ (as given in Huang, J. Chem. Theory Comput., 20, 7990, 2024) and O 1s at 539.9 eV in H₂O (as given in Huang, J. Chem. Theory Comput., 20, 7990, 2024). A shift uses no measured value. The valence edge of 4H-SiC is its bulk's, at the layer's middle in the clean stack, in each functional's own bands, and a crystal's includes spin–orbit coupling. Its distance from this cell's last filled level is our DFT code's, with r²SCAN's for PBEsol. A measurement from the Fermi level is higher by that level's height over the edge. An IAO charge is an atom's charge in our DFT code's intrinsic atomic orbitals, in HSE06, without the hole. Atoms keep their numbers in the clean stack. A depth counts from the plane that divides two layers, which an interface's own atoms can lie on either side of. Interface 1 is the Si face, (0001), of 4H-SiC under nitrided SiO₂. Interface 2 is the C face, (000-1), of 4H-SiC under nitrided SiO₂. Added atoms follow the last. A change is an atom's binding energy with the defect, less its own in the clean stack. Places in Å count from the defect's centre, with z across the layers. A size check is what a cell of twice the area, relaxed again, would add to a line's initial-state part, going by the potential at that atom in our DFT code's HSE06. The values don't include it.", "mean_lines_of_the_clean_stack": [{"line": "C 1s", "layer": "4H-SiC", "inner_atoms": 60, "of_which_a_hole_counts_in_the_mean": 1, "shift_eV": "the zero", "C 1s binding energy from the valence edge of 4H-SiC, eV": {"HSE06": 281.51, "r²SCAN": 281.8, "PBEsol": 282.26}, "standard_deviation_of_their_initial_state_shifts_in_PBEsol_eV": 0.09, "slope_of_the_layer's_initial_state_shifts_along_z_in_PBEsol_eV_per_nm": -0.12, "part of the line that is screening by the other layers, in the continuum model, eV": 0.04}, {"line": "O 1s", "layer": "amorphous SiO₂", "inner_atoms": 40, "of_which_a_hole_counts_in_the_mean": 3, "shift_eV": "the zero", "O 1s binding energy from the valence edge of 4H-SiC, eV": {"HSE06": 530.86, "r²SCAN": 531.33, "PBEsol": 531.56}, "standard_deviation_of_their_initial_state_shifts_in_PBEsol_eV": 0.13, "slope_of_the_layer's_initial_state_shifts_along_z_in_PBEsol_eV_per_nm": -0.11, "part of the line that is screening by the other layers, in the continuum model, eV": -0.16}], "the_same_atoms_in_the_clean_stack": [{"atom": "N15", "place": "0.9 Å into the 4H-SiC from interface 2", "bonds_angstrom": {"Si30": 1.792, "Si29": 1.799, "Si28": 1.815}, "bond_angles_degrees": [112, 115, 117], "iao_charge": -1.03, "N 1s binding energy from the valence edge of 4H-SiC, eV": {"HSE06": 396.36, "r²SCAN": 396.72, "PBEsol": 397.04}}, {"atom": "C10", "place": "0.8 Å into the 4H-SiC from interface 2", "bonds_angstrom": {"O233": 1.423, "Si28": 1.915, "Si23": 1.936, "Si26": 1.948}, "iao_charge": -0.55, "C 1s shift, eV": {"HSE06": 2.31, "r²SCAN": 2.29, "PBEsol": 2.21}, "parts_of_PBEsol's_shift_eV": {"initial_state": 1.97, "final_state": 0.24}}, {"atom": "O233", "place": "0.6 Å into the amorphous SiO₂ from interface 2", "bonds_angstrom": {"C10": 1.423, "Si192": 1.608}, "bond_angles_degrees": [139], "iao_charge": -0.66, "O 1s shift, eV": {"HSE06": -0.32, "r²SCAN": -0.34, "PBEsol": -0.27}, "parts_of_PBEsol's_shift_eV": {"initial_state": 0.49, "final_state": -0.76}}], "with_the_defect": [{"charge": "+1", "net_spin_moment_mu_B": 0, "Fermi levels at which our DFT code's HSE06 has it lowest of the charges that stayed at the defect, in eV over the valence edge of 4H-SiC where that layer comes nearest, in a gap of 3.13 eV": [0.0, 1.64], "place": "0.2 Å into the amorphous SiO₂ from interface 2", "new_bonds_angstrom": {"N15–H284": 1.03}, "atoms_with_a_hole": [{"atom": "N15", "which": "bonded to the added H", "place": "0.8 Å into the 4H-SiC from interface 2", "bonds_angstrom": {"H284": 1.029, "Si30": 1.914, "Si29": 1.928, "Si28": 1.95}, "iao_charge": -0.86, "N 1s binding energy from the valence edge of 4H-SiC, eV": {"HSE06": 399.08, "r²SCAN": 399.41, "PBEsol": 399.56}, "change_eV": {"HSE06": 2.72, "r²SCAN": 2.69, "PBEsol": 2.52}, "parts_of_PBEsol's_change_eV": {"initial_state": 2.36, "final_state": 0.16}, "size_check_eV": 0.0}, {"atom": "C10", "which": "3.2 Å from the defect's centre", "place": "0.8 Å into the 4H-SiC from interface 2", "bonds_angstrom": {"O233": 1.419, "Si28": 1.894, "Si23": 1.941, "Si26": 1.954}, "iao_charge": -0.54, "C 1s shift, eV": {"HSE06": 2.89, "r²SCAN": 2.86, "PBEsol": 2.73}, "parts_of_PBEsol's_shift_eV": {"initial_state": 2.52, "final_state": 0.21}, "change_eV": {"HSE06": 0.58, "r²SCAN": 0.57, "PBEsol": 0.52}, "parts_of_PBEsol's_change_eV": {"initial_state": 0.55, "final_state": -0.03}, "size_check_eV": 0.01}, {"atom": "O233", "which": "3.0 Å from the defect's centre", "place": "0.6 Å into the amorphous SiO₂ from interface 2", "bonds_angstrom": {"C10": 1.419, "Si192": 1.619}, "bond_angles_degrees": [138], "iao_charge": -0.67, "O 1s shift, eV": {"HSE06": 0.19, "r²SCAN": 0.16, "PBEsol": 0.19}, "parts_of_PBEsol's_shift_eV": {"initial_state": 0.99, "final_state": -0.8}, "change_eV": {"HSE06": 0.51, "r²SCAN": 0.5, "PBEsol": 0.46}, "parts_of_PBEsol's_change_eV": {"initial_state": 0.49, "final_state": -0.03}, "size_check_eV": 0.02}], "near_atoms_angstrom": {"H284": [0.0, 0.0, 0.0], "N15": [-0.02, 0.09, 1.03], "Si30": [1.74, 0.62, 1.56], "Si28": [-0.37, -1.72, 1.68], "Si29": [-1.36, 1.39, 1.5], "O271": [0.72, -1.72, -1.81], "O233": [-1.81, -2.4, -0.41], "O270": [2.86, -1.15, -0.49], "C4": [2.91, -0.75, 0.9], "C10": [-2.07, -2.18, 0.97], "O248": [-0.61, -0.15, -3.18], "N14": [0.85, -2.88, 1.24], "C6": [-0.84, 3.11, 0.76], "N12": [-3.0, 0.88, 1.09], "N1": [2.15, 2.29, 1.12], "O274": [0.26, 2.8, -2.05], "Si196": [2.2, -2.25, -1.53]}, "PBEsol's initial-state changes of the near atoms' lines, with no hole, eV": {"N15 1s": 2.36, "Si30 2p": 0.82, "Si28 2p": 0.78, "Si29 2p": 0.81, "O271 1s": 0.59, "O233 1s": 0.49, "O270 1s": 0.49, "C4 1s": 0.56, "C10 1s": 0.55, "O248 1s": 0.43, "N14 1s": 0.55, "C6 1s": 0.52, "N12 1s": 0.55, "N1 1s": 0.55, "O274 1s": 0.4, "Si196 2p": 0.47}}, {"charge": "−1", "net_spin_moment_mu_B": 0, "Fermi levels at which our DFT code's HSE06 has it lowest of the charges that stayed at the defect, in eV over the valence edge of 4H-SiC where that layer comes nearest, in a gap of 3.13 eV": [1.65, 3.13], "place": "0.2 Å into the amorphous SiO₂ from interface 2", "new_bonds_angstrom": {"C10–H284": 1.09, "Si23–O233": 1.69}, "broken_bonds_angstrom": {"C10–O233": 2.53, "Si23–C38": 2.44}, "atoms_with_a_hole": [{"atom": "N15", "which": "2.9 Å from the defect's centre", "place": "0.9 Å into the 4H-SiC from interface 2", "bonds_angstrom": {"Si30": 1.774, "Si29": 1.799, "Si28": 1.818}, "bond_angles_degrees": [111, 116, 116], "iao_charge": -1.04, "N 1s binding energy from the valence edge of 4H-SiC, eV": {"HSE06": 395.91, "r²SCAN": 396.28, "PBEsol": 396.64}, "change_eV": {"HSE06": -0.45, "r²SCAN": -0.44, "PBEsol": -0.41}, "parts_of_PBEsol's_change_eV": {"initial_state": -0.45, "final_state": 0.04}, "size_check_eV": 0.0}, {"atom": "C10", "which": "bonded to the added H", "place": "0.8 Å into the 4H-SiC from interface 2", "bonds_angstrom": {"H284": 1.092, "Si28": 1.837, "Si26": 1.856, "Si23": 1.945}, "iao_charge": -1.0, "C 1s shift, eV": {"HSE06": -0.2, "r²SCAN": -0.17, "PBEsol": -0.18}, "parts_of_PBEsol's_shift_eV": {"initial_state": -0.56, "final_state": 0.38}, "change_eV": {"HSE06": -2.51, "r²SCAN": -2.46, "PBEsol": -2.39}, "parts_of_PBEsol's_change_eV": {"initial_state": -2.53, "final_state": 0.14}, "size_check_eV": -0.01}, {"atom": "O233", "which": "2.3 Å from the defect's centre", "place": "0.9 Å into the amorphous SiO₂ from interface 2", "bonds_angstrom": {"Si192": 1.584, "Si23": 1.691}, "bond_angles_degrees": [145], "iao_charge": -0.93, "O 1s shift, eV": {"HSE06": -1.86, "r²SCAN": -1.85, "PBEsol": -1.75}, "parts_of_PBEsol's_shift_eV": {"initial_state": -1.18, "final_state": -0.57}, "change_eV": {"HSE06": -1.54, "r²SCAN": -1.51, "PBEsol": -1.48}, "parts_of_PBEsol's_change_eV": {"initial_state": -1.68, "final_state": 0.2}, "size_check_eV": -0.01}], "near_atoms_angstrom": {"H284": [0.0, 0.0, 0.0], "C10": [-0.12, -0.27, 1.05], "O233": [-0.5, -2.09, -0.65], "Si28": [1.56, 0.12, 1.69], "O242": [-1.4, 0.3, -1.82], "Si26": [-1.46, 0.89, 1.61], "Si23": [-0.61, -2.15, 1.04], "Si192": [-0.86, -1.26, -1.95], "N15": [1.91, 1.82, 1.16], "N12": [-1.08, 2.6, 1.14], "O271": [2.56, -0.21, -1.76], "O230": [0.41, -1.15, -2.93], "N14": [2.76, -1.16, 1.27], "C8": [-3.19, 0.29, 0.99], "Si29": [0.62, 3.02, 1.52], "Si206": [1.67, -0.17, -3.09], "O275": [-3.5, 0.04, -0.41]}, "PBEsol's initial-state changes of the near atoms' lines, with no hole, eV": {"C10 1s": -2.53, "O233 1s": -1.68, "Si28 2p": -0.55, "O242 1s": -0.31, "Si26 2p": -0.59, "Si23 2p": -0.06, "Si192 2p": -0.62, "N15 1s": -0.45, "N12 1s": -0.42, "O271 1s": -0.16, "O230 1s": -0.44, "N14 1s": -0.34, "C8 1s": -0.42, "Si29 2p": -0.37, "Si206 2p": -0.28, "O275 1s": -0.33}}], "agreement_of_the_functionals_on_the_changes": {"margin": 0.1, "all methods": {"on_each_atom's_sign": {"agree": 6, "disagree": 0}, "on_each_pair's_order": {"agree": 14, "disagree": 0, "too_close_to_tell": 1}}, "r²SCAN against HSE06": {"on_each_atom's_sign": {"agree": 6, "disagree": 0}, "on_each_pair's_order": {"agree": 14, "disagree": 0, "too_close_to_tell": 1}, "mean_difference": 0.00667, "mean_absolute_difference_as_percent_of_the_mean_size": 1.7, "mean_absolute_difference_in_changes_between_atoms_as_percent_of_their_mean_size": 1.6}, "PBEsol against HSE06": {"on_each_atom's_sign": {"agree": 6, "disagree": 0}, "on_each_pair's_order": {"agree": 14, "disagree": 0, "too_close_to_tell": 1}, "mean_difference": -0.015, "mean_absolute_difference_as_percent_of_the_mean_size": 6.4, "mean_absolute_difference_in_changes_between_atoms_as_percent_of_their_mean_size": 6.1}}, "median minutes for one hole on 32 CPUs, with each functional starting from the last one's orbitals": {"PBEsol": 3.3, "r²SCAN": 4.0, "HSE06": 20.0}, "run_times": ["single points of the ground state in VASP, in PBEsol, then r²SCAN, then HSE06, 3 runs (283 to 284 atoms): 1,807 to 2,586 s each on 32 vCPUs (AMD EPYC, Intel Xeon).", "single points with a core hole in VASP, in PBEsol, then r²SCAN, then HSE06, 13 runs (283 to 284 atoms): 1,193 to 2,041 s each on 32 vCPUs (AMD EPYC, Intel Xeon)."]}